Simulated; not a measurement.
{"formula": "Ti6IrPd5", "space_group": "Immm", "property": "relaxed structure and formation energy", "method": {"name": "r²SCAN", "program": "dft", "known_error": "On alloys and other crystals with few anions or none in our tests, it missed measured formation enthalpies by 0.05 eV per atom and volumes by 1.5% on average. Its competing phases and elements may have used any of our builds. Put on one zero, their energies agreed within 0.13 meV per atom in nine of ten, but about one magnetic run in fifty ended in another state."}, "notes": ["A learned potential took the relaxation's first steps, and DFT finished it. No distortion of lower symmetry was looked for, except any that an order of spins or orbitals brings, so the crystal may be unstable against one.", "The values with spin–orbit coupling rest on a further run, with no atom moved and the spins started along c. All the others leave it out.", "The hull is built from a list of measured and predicted phases of these elements, in the same method. Most of those were relaxed by a learned potential and then loosely by DFT, which in a few left the potential's cell as it was.", "In our tests the cohesive energies of 22 transition metals missed by 0.4 eV per atom on average, and a compound carries its elements' errors in proportion.", "The states at the Fermi level are averaged over about 0.1 eV.", "A label such as Ti1 counts that element's sites, in the structure's order.", "The formation energy is relative to ω-Ti (lower in r²SCAN than its usual form), fcc Ir and fcc Pd (ferromagnetic in r²SCAN, unlike the real metal; the moments lower that metal by about 10 meV per Pd atom).", "Our list of phases has no other structure of this formula, so none was compared.", "r²SCAN can give a metal moments that are too large, or that the real one lacks, and can choose the wrong order."], "values": {"formation_energy_eV_per_atom": -0.611, "energy_above_hull_meV_per_atom": 26, "cohesive_energy_eV_per_atom": 5.25, "band_gap_eV": 0.0, "states_at_fermi_level_per_eV_per_atom": 0.75, "unenhanced_sommerfeld_coefficient_mJ_per_K2_per_mol_of_atoms": 1.77, "density_g_per_cm3": 9.12, "volume_Å3_per_atom": 15.34, "magnetic_order": "antiferromagnetic", "kind_of_order_is_decided_in_this_method": true, "net_moment_μB_per_formula_unit": 0.0, "formation_energy_with_spin_orbit_eV_per_atom": -0.609, "band_gap_with_spin_orbit_eV": 0.0, "states_at_fermi_level_with_spin_orbit_per_eV_per_atom": 0.75, "dimensions_of_bonding": 3, "is_polar": false, "nearest_neighbours_Å": {"Ti–Ir": 2.71, "Ti–Pd": 2.74}, "neighbours": {"Ti1": "2 Ir at 2.72 Å, 6 Pd (2 at 2.74, 2 at 2.78 and 2 at 2.82 Å) and 4 Ti at 2.84 Å [cuboctahedron]", "Ti2": "1 Ir at 2.71 Å, 7 Pd at 2.74 to 2.79 Å and 4 Ti (2 at 2.84 and 2 at 2.89 Å) [cuboctahedron]", "Ir": "8 Ti (4 at 2.71 and 4 at 2.72 Å) and 4 Pd at 2.89 Å [cuboctahedron]", "Pd1": "8 Ti (4 at 2.76 and 4 at 2.82 Å) and 4 Pd at 2.83 Å [cuboctahedron]", "Pd2": "8 Ti (6 at 2.74 and 2 at 2.76 Å), 2 Pd at 2.84 Å and 2 Ir at 2.89 Å [cuboctahedron]", "Pd3": "8 Ti (2 at 2.77, 2 at 2.78 and 4 at 2.79 Å) and 4 Pd (2 at 2.83 and 2 at 2.84 Å) [cuboctahedron]"}, "lowest_mixture_of_other_formulas": [{"formula": "Ti2Pd3", "space_group": "Cmcm", "share_of_atoms": 0.417, "formation_energy_eV_per_atom": -0.616, "structure_is_from": "the Materials Project"}, {"formula": "TiPd", "space_group": "P31m", "share_of_atoms": 0.333, "formation_energy_eV_per_atom": -0.555, "structure_is_by_analogy": true}, {"formula": "Ti2Ir", "space_group": "I4/mmm", "share_of_atoms": 0.25, "formation_energy_eV_per_atom": -0.781, "structure_is_by_analogy": true}], "energy_above_that_mixture_meV_per_atom": 26}, "structure": {"cell": {"a": 4.051, "b": 7.544, "c": 12.049}, "sites": [["Ti", "4g", 0, 0.2399, 0], ["Ti", "8l", 0, 0.2551, 0.3353], ["Ir", "2b", 0, 0.5, 0.5], ["Pd", "2c", 0.5, 0.5, 0], ["Pd", "4i", 0, 0, 0.1712], ["Pd", "4j", 0.5, 0, 0.3361]], "relaxed_in": "r²SCAN", "before_relaxation": {"source": "a calculated one from the Alexandria database", "space_group": "Immm", "cell": {"a": 4.041, "b": 7.619, "c": 12.095}, "sites": [["Ti", "4g", 0, 0.2391, 0], ["Ti", "8l", 0, 0.2552, 0.3349], ["Ir", "2b", 0, 0.5, 0.5], ["Pd", "2c", 0.5, 0.5, 0], ["Pd", "4i", 0, 0, 0.1719], ["Pd", "4j", 0.5, 0, 0.3364]]}}, "run_times": {"relaxation_and_ground_state": ["The learned potential PET-MAD, first guess at the structure, which DFT may not use (12 atoms): 12 s on 4 vCPUs (AMD EPYC).", "r²SCAN single point, 2 runs (12 atoms): 27 s (48 k-points, spin-polarised) and 27 s (288 k-points, light settings) on 4 vCPUs (Intel Xeon).", "r²SCAN single point, 25 runs (spin-polarised): from 11 s (12 atoms, 288 k-points, light settings) to 3.5 min (24 atoms, 144 k-points, light settings) on 16 vCPUs (Intel Xeon), summing to 25 min.", "r²SCAN relaxation, 2 runs (spin-polarised): 28 s (12 atoms, 189 k-points, 6 steps) and 2.2 min (24 atoms, 270 k-points, 5 steps) on 16 vCPUs (Intel Xeon).", "r²SCAN single point, 4 runs (spin-polarised, light settings): from 2.3 min to 6.7 min (both of those: 12 atoms, 288 k-points) on 16 vCPUs (Intel Xeon), summing to 15 min.", "r²SCAN single point with band energies (24 atoms, 270 k-points, bands at 120 k-points, spin-polarised): 2.9 min on 16 vCPUs (Intel Xeon).", "r²SCAN single point with density of states (24 atoms, 48 k-points, 384-point k-mesh for the density of states, spin-polarised): 73 s on 16 vCPUs (Intel Xeon).", "r²SCAN+SOC single point with density of states (24 atoms, 48 k-points, 384-point k-mesh for the density of states): 3.7 min on 16 vCPUs (Intel Xeon).", "Together these used 13 vCPU-hours."]}}